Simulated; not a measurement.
{"formula": "NaBF4", "space_group": "Cmcm", "property": "relaxed structure and ground state", "method": {"name": "r²SCAN", "program": "VASP 6.6.1", "in_general": "The crystal is relaxed with density functional theory in VASP, a plane-wave PAW code, using r²SCAN, a meta-GGA functional, with spin. DFT starts from a learned potential's guess (PET-MAD or PET-OMat) where that lies near the starting structure, and from the starting structure too where the guess goes far. A few collinear magnetic orders are tried wherever a moment survives, and the relaxation keeps the starting symmetry unless such an order lowers it. All this is at 0 K, for perfectly ordered crystals, without zero-point energy, spin–orbit coupling, a Hubbard U or long-range dispersion forces. VASP gives the energies, forces and stresses, and our own optimiser moves the atoms and the cell, with the stress corrected for the finite cutoff."}, "structure": {"cell": {"a": 6.763, "b": 6.06, "c": 6.755}, "sites": [["Na", "4c", 0, 0.1459, 0.25], ["B", "4c", 0, 0.6502, 0.25], ["F", "8f", 0, 0.2136, 0.582], ["F", "8g", 0.1682, 0.5156, 0.25]], "relaxed_in": "r²SCAN", "starting_structure": "a measured one from the Crystallography Open Database", "before_relaxation": {"space_group": "Cmcm", "cell": {"a": 6.837, "b": 6.262, "c": 6.792}, "sites": [["Na", "4c", 0, 0.1552, 0.25], ["B", "4c", 0, 0.6608, 0.25], ["F", "8f", 0, 0.208, 0.5846], ["F", "8g", 0.1644, 0.5312, 0.25]]}}, "values": {"volume_Å3_per_atom": 11.53, "density_g_per_cm3": 2.63, "formation_energy_eV_per_atom": -3.177, "cohesive_energy_eV_per_atom": 4.94, "band_gap_eV": 9.16, "least_direct_gap_eV": 9.43, "magnetic_order": "none"}, "measured": ["Measured at an unlisted temperature: a = 6.837 Å, b = 6.262 Å and c = 6.792 Å (Brunton, Acta Crystallographica B, 1968; COD 9007507). The relaxed volume is 4.8% smaller. In the measured cell, the relaxed fractional coordinates put every atom within 0.11 Å of its measured place."], "notes_on_the_results": {"notes": ["Relaxed NaBF₄: space group Cmcm, 12 atoms in the primitive cell, 11.53 Å³ per atom, 2.63 g/cm³", "Neighbours: Na has 8 F at 2.28 to 2.51 Å. B has 4 F at 1.40 Å. F1 has 1 B at 1.40 Å and 2 Na at 2.28 and 2.46 Å. F2 has 1 B at 1.40 Å and 2 Na at 2.38 and 2.51 Å. The shortest Na–Na distance is 3.81 Å.", "Formation energy: −3.177 eV per atom, from bcc Na (space group Im-3m), α-rhombohedral B (space group R-3m) and F₂ molecules.", "Cohesive energy: 4.94 eV per atom, from free atoms. The elements' own are Na 1.08, B 6.16, F 0.84.", "Magnetism: no moments survive from a start with parallel spins.", "Band gap (r²SCAN): 9.16 eV, indirect, from the zone-boundary point k = (1, 0, 0) to Γ. The least direct gap is 9.43 eV, at Γ. Here k is in the reciprocal axes of the conventional cell."]}, "run_times": {"this_calculation": ["VASP, r²SCAN single point, 2 runs (12 atoms): 90 s (32 k-points, spin-polarised, light settings) and 2.4 min (150 k-points) on 4 vCPUs (Intel Xeon).", "The learned potential PET-OMat, finite-difference Hessian to precondition DFT's relaxation (12 atoms): 9 s on 4 vCPUs (AMD EPYC).", "VASP, r²SCAN relaxation (12 atoms, 32 k-points, 3 steps): 2.9 min on 4 vCPUs (Intel Xeon).", "VASP, r²SCAN single point with band energies (12 atoms, 72 k-points, bands at 117 k-points): 4.3 min on 4 vCPUs (Intel Xeon).", "Together these used 45 vCPU-minutes."]}}